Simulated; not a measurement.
{"formula": "Pd4Ag", "space_group": "Immm", "property": "magnetic ground state among collinear orders", "method": {"name": "r²SCAN", "program": "dft", "known_error": "On metals with no moment on V to Ni or in an f shell in our tests, it told rightly whether a magnet has a net moment or is an antiferromagnet in 4 of 7, gave moments to 7 of 18 that have no magnetic order, and made weak magnets' moments several times too large. Its competing phases and elements may have used any of our builds. Put on one zero, their energies agreed within 0.13 meV per atom in nine of ten, but about one magnetic run in fifty ended in another state."}, "notes": ["The moments are spins alone, and a site's is that within a sphere whose radius is about 0.4 of its atom's shortest bond.", "A label such as Pd1 counts that element's sites, in the structure's order."], "caution": "Some of these results are doubtful; see the notes after them.", "values": {"magnetic_order": "ferromagnetic", "kind_of_order_is_decided_in_this_method": false, "net_moment_μB_per_formula_unit": 1.17, "magnetisation_T": 0.18, "site_moments_μB": {"Pd1": 0.36, "Pd2": 0.25}, "spin_polarisation_at_fermi_level_percent": -63, "list_of_orders": [{"order": "parallel spins", "energy_meV_per_magnetic_atom": 0}, {"order": "spins opposed in all of the Pd2–Pd2 pairs at 2.86 Å", "energy_meV_per_magnetic_atom": 3.0}, {"order": "no moments", "energy_meV_per_magnetic_atom": 6.7}]}, "structure": {"cell": {"a": 2.789, "b": 3.939, "c": 13.995}, "sites": [["Pd", "4i", 0, 0, 0.2014], ["Pd", "4i", 0, 0, 0.3978], ["Ag", "2a", 0, 0, 0]], "relaxed_in": "r²SCAN", "starting_structure": "a calculated one from the Alexandria database"}, "ground_state": {"method": "r²SCAN", "program": "dft", "energy_above_hull_meV_per_atom": 17}, "notes_on_the_results": {"notes": ["By their coarse meshes of k-points, the list's energies can be several meV off.", "The polarisation is averaged over about 0.1 eV, and is negative since it favours the minority spin.", "The magnetic order is undecided, since the lowest states are too close to rank with confidence. One of them has opposed spins and no net moment, and the values are for another. DFT often gives a metal weak moments that the real one lacks, so this one's may not be real.", "This is the lowest state found from 23 collinear starts. The list's distances and energies, per Pd, are from rougher runs with fewer k-points, on the structure relaxed from parallel spins. With the two compared states relaxed and with the full k-points, the best other state lies 2.7 meV per Pd higher."]}}